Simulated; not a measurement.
{"formula": "HgBeTe2", "space_group": "I-42d", "property": "dielectric response", "method": {"name": "r²SCAN perturbation theory for the field, and r²SCAN+rVV10 finite displacements for the vibrations, at 0 K", "program": "dft", "known_error": "In our tests against measurements, in r²SCAN, electronic permittivities of main-group and closed-shell compounds were typically 4% too high (65 crystals), and static ones under 20 were 4% off (85, mostly measured at room temperature)."}, "notes": ["In our tests on crystals that have gaps under 1.5 eV and no Pb or Bi, the electronic permittivity was up to 40% off.", "The indices and the reflectance, at normal incidence, hold well below the gap and above the vibrations, and the polarisability is by Clausius and Mossotti's relation. A single permittivity is a mean over directions, and the single index and the reflectance follow from the mean electronic permittivity. The principal indices are listed lowest first, and the birefringence is their spread.", "Tensors have x along a and y in the plane of a and b, and a Born tensor is that of the atom at its site's listed position, with a row for each direction of the field.", "The listed frequencies are harmonic, at Γ and transverse, with each degenerate set given once. Stability away from Γ wasn't calculated.", "The static permittivity is for a cell that keeps its shape, so it leaves out any part from a piezoelectric strain.", "The values leave out spin–orbit coupling.", "The remaining notes are on the crystal's structure and ground state.", "The gap in r²SCAN+rVV10 is typically 20 to 30% too narrow, by our tests.", "With spin–orbit coupling a gap in r²SCAN+rVV10 is usually too narrow, so it needn't be nearer the real one than the gap without."], "caution": "Some of these results are doubtful; see the notes after them.", "values": {"static_permittivity": 14.6, "electronic_permittivity": 9.46, "ionic_permittivity": 5.19, "refractive_index": 3.08, "principal_refractive_indices": [2.964, 3.13, 3.13], "birefringence": 0.165, "reflectance_below_the_gap": 0.259, "electronic_polarisability_Å3_per_formula_unit": 19.5, "static_permittivity_tensor": [[14.5, 0, 0], [0, 14.5, 0], [0, 0, 15.0]], "electronic_permittivity_tensor": [[9.79, 0, 0], [0, 9.79, 0], [0, 0, 8.79]], "born_charges_e": [{"site": "Hg", "mean": 2.66, "tensor": [[2.75, -0.29, 0], [0.29, 2.75, 0], [0, 0, 2.47]]}, {"site": "Be", "mean": 1.52, "tensor": [[1.49, 0.34, 0], [-0.34, 1.49, 0], [0, 0, 1.6]]}, {"site": "Te", "mean": -2.09, "tensor": [[-2.12, 0, 0], [0, -2.12, 0.27], [0, 0.24, -2.04]]}], "infrared_active_frequencies_cm-1": [32, 50, 80, 130, 137, 140, 401, 427, 435], "permittivity_that_each_adds": [0.46, 1.6, 1.64, 0.5, 0.07, 0.19, 0.01, 0.27, 0.45], "other_optical_frequencies_cm-1": [47, 131, 131, 144, 146, 458], "highest_polar_longitudinal_frequency_cm-1": 450}, "structure": {"cell": {"a": 6.127, "c": 11.804}, "sites": [["Hg", "4a", 0, 0, 0], ["Be", "4b", 0, 0, 0.5], ["Te", "8d", 0.3021, 0.25, 0.125]], "relaxed_in": "r²SCAN+rVV10", "starting_structure": "a calculated one from the Alexandria database"}, "ground_state": {"method": "r²SCAN+rVV10", "program": "dft", "energy_above_hull_meV_per_atom": 13, "magnetic_order": "none"}, "notes_on_the_results": {"notes": ["The least direct gap is only 1.47 eV in r²SCAN, whose gaps are usually too narrow, so the electronic permittivity and the figures that follow from it may be too large. In our tests r²SCAN's ε∞ was 7% above measurement in GaAs, but 29% in Cu₂O, whose band edge has d states.", "Of the 5.19 that the ions add to the mean permittivity, 1.64 comes from the vibration at 80 cm⁻¹ (kinetic energy 61% Te and 35% Hg), 1.60 from that at 50 cm⁻¹ (51% Te and 45% Hg) and 0.50 from that at 130 cm⁻¹ (75% Te and 24% Hg). The lowest vibration that adds 0.1 or more is at 32 cm⁻¹ (72% Hg and 27% Te), and adds 0.46. The polar vibrations' mean frequency, weighted by what each adds and taken over inverse squares, is 61 cm⁻¹.", "The lowest optical vibration's kinetic energy is 72% Hg and 27% Te, and the highest one's 99% Be."]}, "run_times": {"this_property": ["r²SCAN+rVV10 finite-difference Γ-point phonons with their ground state (8 atoms, 5×5×5 k-mesh): 49 s on 16 vCPUs (AMD EPYC).", "r²SCAN DFPT permittivity and Born charges with their ground state (8 atoms, 5×5×5 k-mesh, 7×7×7 k-mesh for the density and further k-points of its own for the field's response): 41 s on 16 vCPUs (AMD EPYC).", "Together these used 24 vCPU-minutes."]}}